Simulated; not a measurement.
{"formula": "CsRb2LiO2", "space_group": "Pnnm", "property": "band gap", "method": {"name": "HSE06, without phonons or spin–orbit coupling, but for the values that name the coupling", "program": "dft", "known_error": "In our tests on 150 semiconductors to which it gave 1 to 4 eV, HSE06 missed the measured gap by 0.3 eV on average, and was up to about 1 eV too narrow in ionic ones."}, "notes": ["HSE06's band edges were sought on its k-mesh, at points where the ground state's bands lie at or near their edges, and where its own levels pointed to a narrower gap. So a place that symmetry doesn't fix is usually taken from those bands, and is only rough.", "Coordinates of k are in the reciprocal axes of the conventional cell."], "values": {"band_gap_eV": 3.03, "gap_type": "indirect", "valence_top_at": "near k = (0.18, 0, 0.27)", "conduction_bottom_at": "Γ", "least_direct_gap_eV": 3.19, "least_direct_gap_at": "Γ", "band_gap_with_spin_orbit_eV": 3.04}, "structure": {"cell": {"a": 4.971, "b": 12.259, "c": 4.587}, "sites": [["Cs", "2a", 0, 0, 0], ["Rb", "4g", 0.3559, 0.257, 0], ["Li", "2c", 0, 0.5, 0], ["O", "4g", 0.1606, 0.6277, 0]], "relaxed_in": "r²SCAN+rVV10", "starting_structure": "a calculated one from the Alexandria database"}, "ground_state": {"method": "r²SCAN+rVV10", "program": "dft", "energy_above_hull_meV_per_atom": 52, "band_gap_eV": 2.22, "magnetic_order": "none"}, "notes_on_the_results": {"notes": ["The gap with spin–orbit coupling is HSE06's, plus the 0.01 eV that the coupling adds to the gap in r²SCAN on this structure."]}, "run_times": {"this_property": ["HSE06 single point with band energies (12 atoms, 36 k-points, bands at 5 k-points): 28 s on 16 vCPUs (Intel Xeon).", "r²SCAN single point, 2 runs (12 atoms): 10 s (32 k-points) and 28 s (128 k-points) on 4 vCPUs (Intel Xeon).", "r²SCAN single point with band energies (12 atoms, 32 k-points, bands at 70 k-points): 11 s on 16 vCPUs (Intel Xeon).", "r²SCAN single point with band energies (12 atoms, 32 k-points, bands at 14 k-points): 9 s on 4 vCPUs (Intel Xeon).", "r²SCAN+SOC single point with band energies (12 atoms, 32 k-points, with a search for the band edges over many further k-points): 23 s on 16 vCPUs (Intel Xeon).", "Together these used 20 vCPU-minutes.", "Of these, the runs added for a study of the band edges with spin–orbit coupling (methods run: r²SCAN, r²SCAN+SOC) used 12 vCPU-minutes.", "A calculation may also rest on runs that weren't added for it."]}}